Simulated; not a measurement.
{"formula": "TbYO2Te", "space_group": "P2_1/m", "property": "electric field gradients and quadrupole couplings", "method": {"name": "r²SCAN", "program": "our DFT code", "known_error": "In our tests on 74 crystals, 83 quadrupole couplings of various elements lay typically 10% from the measured ones, and within 25% four times in five, though small ones can be far off."}, "notes": ["The gradients are for atoms at rest. Vzz is the tensor's principal value of largest size. A coupling is the size of eQVzz/h, for the isotope's tabulated quadrupole moment Q (Stone, IAEA, INDC(NDS)-0833, 2021). A site's number counts its element's sites in the structure's order.", "Spin–orbit coupling is left out, which can move the gradients at and beside Te. In our tests it moved some heavy elements' by next to nothing, and Bi's in Bi₂Se₃ by over half.", "Any hyperfine field from the 4f moments of Tb is left out.", "The remaining notes are on the crystal's structure and ground state.", "Tb is calculated as trivalent, with its 4f electrons held in the core, so their moment and levels are left out. Its PAW file is pslibrary's, regenerated with an added f projector that was set by agreement with VASP.", "Tb's filled 4f level can really lie above the anions' bands, and narrow the gap greatly.", "The gap in r²SCAN is usually too narrow, unless a real 4f level lies inside it.", "The ground state's values with spin–orbit coupling are our DFT code's without it, plus the changes that VASP finds in r²SCAN, since our DFT code can't add it with our PAW files that hold 4f electrons in the core."], "values": {"sites": {"Tb": {"Vzz_1e21_V_per_m2": null}, "Y": {"Vzz_1e21_V_per_m2": 5.7, "asymmetry": 0.73}, "O1": {"Vzz_1e21_V_per_m2": 0.99, "asymmetry": 0.71, "Vzz_axis": "at 90° to its shortest bond (to Y)", "isotope": "17O", "quadrupole_coupling_size_MHz": 0.614, "highest_NQR_line_MHz": 0.17}, "O2": {"Vzz_1e21_V_per_m2": 1.01, "asymmetry": 0.64, "Vzz_axis": "at 89° to its shortest bond (to Y)", "isotope": "17O", "quadrupole_coupling_size_MHz": 0.628, "highest_NQR_line_MHz": 0.176}, "Te": {"Vzz_1e21_V_per_m2": 5.33, "asymmetry": 0.59}}}, "structure": {"cell": {"a": 6.779, "b": 4.066, "c": 7.742, "beta": 106.49}, "sites": [["Tb", "2e", 0.1678, 0.25, 0.4213], ["Y", "2e", 0.1623, 0.25, 0.9113], ["O", "2e", 0.9817, 0.25, 0.6231], ["O", "2e", 0.9936, 0.25, 0.1211], ["Te", "2e", 0.5479, 0.25, 0.2598]], "relaxed_in": "r²SCAN", "starting_structure": "a calculated one from the Alexandria database"}, "ground_state": {"method": "r²SCAN", "program": "our DFT code", "energy_above_hull_meV_per_atom": 0, "magnetic_order_without_4f_moments": "none"}, "notes_on_the_results": {"notes": ["In 10²¹ V/m², Vzz comes out as +12.3 (asymmetry 0.12) at Tb. That isn't given as a value, since the 4f electrons are frozen as a round shell, which leaves out their own gradient.", "By Löwdin's projections, O1's p orbital along the axis of Vzz holds 1.66 electrons, and the two across it 1.66 each on average; O2's p orbital along the axis of Vzz holds 1.67 electrons, and the two across it 1.67 each on average. These counts move charge from anions to cations, so they compare only between sites with like neighbours, and to about 0.03 electron. In our tests an imbalance of under 0.2 electron followed the gradient poorly."]}, "run_times": {"this_property": ["Our DFT code, r²SCAN single point with electric field gradients (10 atoms, 200 k-points): 27 s on 4 vCPUs (Intel Xeon).", "Our DFT code, r²SCAN single point (10 atoms, 200 k-points): 22 s on 4 vCPUs (Intel Xeon).", "Together these used 3.3 vCPU-minutes."]}}